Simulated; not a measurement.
{"formula": "RhF3", "space_group": "Cmc2_1", "property": "refractive index and optical absorption", "method": {"name": "r²SCAN by independent particles, moved to HSE06's gap, without excitons, local fields, phonons or spin–orbit coupling", "program": "dft"}, "notes": ["If this gap lies between the filled and the empty d levels of Rh, excitations within that shell can absorb light far below it.", "The onsets share the error of HSE06's gap. In our tests on 13 compounds of Ru, Rh or Os without moments, to which it gave under 2.3 eV, HSE06's gap was always wider than the measured one, by 0.35 eV on average.", "Coordinates of k are in the reciprocal axes of the conventional cell."], "caution": "Some of these results are doubtful; see the notes after them.", "values": {"refractive_index_at_long_wavelengths": 2.09, "electronic_permittivity": 4.36, "refractive_index_at_589_nm": 2.28, "refractive_index_at_589_nm_by_polarisation": {"along a": 2.27, "along b": 2.28, "along c": 2.3}, "birefringence_at_long_wavelengths": 0.025, "birefringence_at_589_nm": 0.03, "abbe_number": 5.7, "onset_of_direct_absorption_at_1_per_μm_eV": 2.77, "onset_above_band_gap_eV": 0.11, "onset_of_direct_absorption_at_10_per_μm_eV": 3.02, "direct_absorption_at_589_nm_per_μm": 0, "efficiency_of_an_ideal_solar_cell_0.5_μm_thick_by_direct_absorption_percent": 7.2}, "structure": {"cell": {"a": 7.596, "b": 10.523, "c": 5.308}, "sites": [["Rh", "8b", 0.245, 0.1247, 0], ["F", "4a", 0, 0.1569, 0.0909], ["F", "4a", 0, 0.4087, 0.4251], ["F", "8b", 0.2076, 0.0412, 0.6706], ["F", "8b", 0.2171, 0.2916, 0.8285]], "relaxed_in": "r²SCAN", "starting_structure": "a guess, made by putting other elements into another crystal's structure, and relaxing or resizing it with learned potentials"}, "ground_state": {"method": "r²SCAN", "program": "dft", "energy_above_hull_meV_per_atom": 91, "magnetic_order": "none"}, "notes_on_the_results": {"notes": ["The shift to HSE06's gap, of 1.69 eV, is probably set by d or f levels. It would then be false for the other transitions, and this spectrum far from the real one.", "Every transition is moved up by 1.69 eV, which makes the least direct gap 2.76 eV, as in HSE06. The band gap in HSE06 is 2.66 eV, and without phonons nothing is absorbed between the two.", "The transition across r²SCAN's least direct gap, at a point near k = (0, 0.43, 0.2), is forbidden or nearly so: its Kane energy 2|p|²/m is under 0.01 eV. No transition at that point up to 3.0 eV higher has a mean Kane energy of 1 eV.", "The polarisations' onsets lie close together: their spread, from where one reaches 1 per μm to where all do, is 0.05 eV.", "Up to 10 eV, the mean ε₂, smoothed by 0.1 eV, has peaks of 8.5 at 3.8 eV and 5.0 at 8.7 eV.", "Sunlight (AM1.5G) offers 4.4 mA/cm² above the band gap of 2.66 eV, of which a film 500 nm thick on a mirror, with no reflection at its front, absorbs 3.3 by direct transitions. With only the radiative loss of a perfect absorber with that gap, a film's efficiency would be 7.2%. That is as uncertain as the absorption near the edge.", "The shift exceeds the gap that it corrects, so the strength of the absorption near the edge is uncertain.", "The remaining notes are on the crystal's structure and ground state.", "The crystal lies 91 meV per atom above another structure of this formula, a measured one (COD 2310599) in space group R-3c.", "In our tests on compounds of Rh, Ir, Pd, Pt or Au with oxygen or a halogen, so narrow a gap in r²SCAN was typically 45 to 65% narrower than HSE06's, which may itself be too wide."], "on_the_method": {"known_error": "In our test on pyrite, in which so large a shift was set by d levels, this method put the edge of absorption over 1 eV too high."}}, "run_times": {"this_property": ["HSE06 single point with band energies (16 atoms, 105 k-points, bands at 9 k-points): 93 s on 16 vCPUs (Intel Xeon).", "r²SCAN single point with independent-particle optics (16 atoms, 180 k-points, 45-point k-mesh for the optics, 143 bands, k·p interpolation between the k-points): 83 s on 4 vCPUs (Intel Xeon).", "r²SCAN single point with independent-particle optics (16 atoms, 180 k-points, 1 k-point for the optics, 41 empty bands): 56 s on 4 vCPUs (Intel Xeon).", "Together these used 34 vCPU-minutes."]}}